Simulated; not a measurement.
{"series": "on bare W(110): SiMe₃L dissociates at its bond to L", "what_changes": "the ligand L", "about": "These values are gathered from the members' own records, and the series may have further members that aren't given here. A pair of members is compared in the methods that have both. The methods disagree on it if two put it in opposite orders, each by more than any stated margin, and it's otherwise too close to tell if one is within that margin. Signs are counted likewise. A percentage is null where the mean size is within the margin. Agreement between methods doesn't show that they're right.", "quantities": [{"quantity": "the reaction energy, in eV", "methods_and_checks": ["Plane-wave PAW DFT on slabs in the DFT code, with no zero-point terms. A learned potential proposed the structures, r²SCAN+rVV10 converged them, and any other method is a single point on those. This sort of step missed our check against measurements. Against 10 barriers from the gas to the dissociation of H₂, CH₄ and NH₃ on elemental metals, derived from experiments, r²SCAN+rVV10 was off by 0.34 eV on average (55% of their mean size), and too low in 9. Of 24 differences over 0.3 eV between those cases, r²SCAN+rVV10 had the right sign in 24, and was off by 0.26 eV (35%) on average. Most of the references are for a rigid face, where ours relaxes. That of H₂ on Ru is on the way in from the gas, where ours is a later saddle. No precursor was checked. RPBE has no dispersion term, so can put a state that dispersion binds, as it does a large adsorbed molecule, far too high. The methods' agreement is therefore also counted without it."], "members": [{"member": "H", "r²SCAN+rVV10": -2.35, "rev-vdW-DF2": -1.92, "RPBE": -0.69}, {"member": "NMe₂", "r²SCAN+rVV10": -2.57, "rev-vdW-DF2": -2.18, "RPBE": -0.32}], "agreement": {"margin": 0.03, "all methods but RPBE": {"on_each_member's_sign": {"agree": 2, "disagree": 0}, "on_each_pair's_order": {"agree": 1, "disagree": 0}}, "all methods": {"on_each_member's_sign": {"agree": 2, "disagree": 0}, "on_each_pair's_order": {"agree": 0, "disagree": 1}}, "rev-vdW-DF2 against r²SCAN+rVV10": {"on_each_member's_sign": {"agree": 2, "disagree": 0}, "on_each_pair's_order": {"agree": 1, "disagree": 0}, "mean_difference": 0.41, "mean_absolute_difference_as_percent_of_the_mean_size": 16.7, "mean_absolute_difference_in_changes_between_members_as_percent_of_their_mean_size": 18.2}, "RPBE against r²SCAN+rVV10": {"on_each_member's_sign": {"agree": 2, "disagree": 0}, "on_each_pair's_order": {"agree": 0, "disagree": 1}, "mean_difference": 1.96, "mean_absolute_difference_as_percent_of_the_mean_size": 79.5, "mean_absolute_difference_in_changes_between_members_as_percent_of_their_mean_size": 268.2}}}]}